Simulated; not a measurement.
{"series": "Wet etching by HCl, with 3 further water molecules: M(OH)₃–NH₂", "what_changes": "the element M", "about": "These values are gathered from the members' own records, and the series may have further members that aren't given here. A pair of members is compared in the methods that have both. The methods disagree on it if two put it in opposite orders, each by more than any stated margin, and it's otherwise too close to tell if one is within that margin. Signs are counted likewise. A percentage is null where the mean size is within the margin. Agreement between methods doesn't show that they're right.", "quantities": [{"quantity": "the free-energy barrier at 25 °C, in kJ/mol, as the largest rise from the separate reactants, their complex or an intermediate", "methods_and_checks": ["Each cluster is a free molecule, whose name gives the bond that breaks after a dash, or as atoms 1 and 2 of its SMILES, and one step's rate isn't a film's etch rate. The functionals' values are def2-TZVPD single points by PySCF 2.15.1, in SMD water unless another continuum is named, on B3LYP-D4's structures, which a learned potential proposed, and with B3LYP-D4's vibrations. Any CCSD(T) is Psi4 1.11's DLPNO, with MP2's correction to the basis limit and ωB97M-V's solvation. The separate reactants are the cluster alone, and the etchant with its waters, each at 1 mol/L but for water, which is pure. Every method's barrier is along the path whose top is the lowest found by ωB97M-V, though it may start from a minimum beside that path, and every method's highest free energy is on that same path, which needn't be the lowest by the other methods. These calculations missed their check against measurements. ωB97M-V's barriers are 13 kJ/mol (17%) off on average for molecules in water, and order 49 of 53 clearly different pairs rightly, but its differences are about as far off as the measured ones are large. Against films' etch rates it's 27 kJ/mol (30%) off for Si, Ge and their compounds, and 44 (54%) too low for metals' oxides. It orders only 24 of 35 clear pairs of films rightly, and wrongly makes nitride faster than silica in dilute HF, and Ge slower than Si in H₂O₂.", "The etchant's parts start together, and the cost of bringing them together from a dilute bath is left out.", {"for": ["Ti(OH)₃–NH₂", "Zr(OH)₃–NH₂", "Hf(OH)₃–NH₂"], "about": "A metal starts with at most four neighbours here, fewer than it has in many solids, and so may react far more easily than its film. Its levels include its uptake of water, which is taken to be fast, so they aren't like for like with a nonmetal's. It can take up only the case's own few waters, which it shares with any second metal, so it may still have too few."}], "members": [{"member": "Si(OH)₃–NH₂", "note": "Associative. Its zero leaves out the coming together of Cl⁻ and H₃O⁺ from a dilute bath, whose free energy is +22 kJ/mol by ωB97M-V at 1 mol/L, from three waters round each.", "ωB97M-V": 43.5, "PBE0-D3(BJ)": 55.8, "r²SCAN-D4": 53.1, "LC-ωPBE-D3(BJ)": 47.3, "CCSD(T)": 44.8, "ωB97M-V in C-PCM": 48.8}, {"member": "Ge(OH)₃–NH₂", "note": "Associative. Its zero leaves out the coming together of Cl⁻ and H₃O⁺ from a dilute bath, whose free energy is +22 kJ/mol by ωB97M-V at 1 mol/L, from three waters round each.", "ωB97M-V": 37.1, "PBE0-D3(BJ)": 37.6, "r²SCAN-D4": 43.3, "LC-ωPBE-D3(BJ)": 38.5, "ωB97M-V in C-PCM": 36.4}, {"member": "Ti(OH)₃–NH₂", "note": "Binding first. Its zero leaves out the coming together of Cl⁻ and H₃O⁺ from a dilute bath, whose free energy is +22 kJ/mol by ωB97M-V at 1 mol/L, from three waters round each. The cluster's form has NH₃(Ti) and O(Ti) in place of the named form's NH₂(Ti) and OH(Ti), since none was found that is clearly lower by ωB97M-V.", "ωB97M-V": 43.7, "PBE0-D3(BJ)": 40.4, "r²SCAN-D4": 39.1, "LC-ωPBE-D3(BJ)": 45.3, "ωB97M-V in C-PCM": 39.4}, {"member": "Zr(OH)₃–NH₂", "note": "Binding first. Its zero leaves out the coming together of Cl⁻ and H₃O⁺ from a dilute bath, whose free energy is +22 kJ/mol by ωB97M-V at 1 mol/L, from three waters round each. The cluster's form has NH₃(Zr) and O(Zr) in place of the named form's NH₂(Zr) and OH(Zr), since none was found that is clearly lower by ωB97M-V.", "ωB97M-V": 50.7, "PBE0-D3(BJ)": 55.9, "r²SCAN-D4": 50.3, "LC-ωPBE-D3(BJ)": 54.5, "ωB97M-V in C-PCM": 48.0}, {"member": "Hf(OH)₃–NH₂", "note": "Binding first. Its zero leaves out the coming together of Cl⁻ and H₃O⁺ from a dilute bath, whose free energy is +22 kJ/mol by ωB97M-V at 1 mol/L, from three waters round each.", "ωB97M-V": 64.5, "PBE0-D3(BJ)": 57.8, "r²SCAN-D4": 60.1, "LC-ωPBE-D3(BJ)": 63.6, "ωB97M-V in C-PCM": 66.1}], "agreement": {"margin": 4.0, "all methods": {"on_each_member's_sign": {"agree": 5, "disagree": 0}, "on_each_pair's_order": {"agree": 5, "disagree": 1, "too_close_to_tell": 4}}, "PBE0-D3(BJ) against ωB97M-V": {"on_each_member's_sign": {"agree": 5, "disagree": 0}, "on_each_pair's_order": {"agree": 5, "disagree": 0, "too_close_to_tell": 5}, "mean_difference": 1.6, "mean_absolute_difference_as_percent_of_the_mean_size": 11.7, "mean_absolute_difference_in_changes_between_members_as_percent_of_their_mean_size": 75.0}, "r²SCAN-D4 against ωB97M-V": {"on_each_member's_sign": {"agree": 5, "disagree": 0}, "on_each_pair's_order": {"agree": 7, "disagree": 1, "too_close_to_tell": 2}, "mean_difference": 1.28, "mean_absolute_difference_as_percent_of_the_mean_size": 10.5, "mean_absolute_difference_in_changes_between_members_as_percent_of_their_mean_size": 62.9}, "LC-ωPBE-D3(BJ) against ωB97M-V": {"on_each_member's_sign": {"agree": 5, "disagree": 0}, "on_each_pair's_order": {"agree": 9, "disagree": 0, "too_close_to_tell": 1}, "mean_difference": 1.94, "mean_absolute_difference_as_percent_of_the_mean_size": 4.8, "mean_absolute_difference_in_changes_between_members_as_percent_of_their_mean_size": 19.0}, "ωB97M-V in C-PCM against ωB97M-V": {"on_each_member's_sign": {"agree": 5, "disagree": 0}, "on_each_pair's_order": {"agree": 7, "disagree": 0, "too_close_to_tell": 3}, "mean_difference": -0.16, "mean_absolute_difference_as_percent_of_the_mean_size": 6.1, "mean_absolute_difference_in_changes_between_members_as_percent_of_their_mean_size": 37.9}}}, {"quantity": "the path's highest free energy above the separate reactants at 25 °C, in kJ/mol", "methods_and_checks": ["Each cluster is a free molecule, whose name gives the bond that breaks after a dash, or as atoms 1 and 2 of its SMILES, and one step's rate isn't a film's etch rate. The functionals' values are def2-TZVPD single points by PySCF 2.15.1, in SMD water unless another continuum is named, on B3LYP-D4's structures, which a learned potential proposed, and with B3LYP-D4's vibrations. Any CCSD(T) is Psi4 1.11's DLPNO, with MP2's correction to the basis limit and ωB97M-V's solvation. The separate reactants are the cluster alone, and the etchant with its waters, each at 1 mol/L but for water, which is pure. Every method's barrier is along the path whose top is the lowest found by ωB97M-V, though it may start from a minimum beside that path, and every method's highest free energy is on that same path, which needn't be the lowest by the other methods. These calculations missed their check against measurements. ωB97M-V's barriers are 13 kJ/mol (17%) off on average for molecules in water, and order 49 of 53 clearly different pairs rightly, but its differences are about as far off as the measured ones are large. Against films' etch rates it's 27 kJ/mol (30%) off for Si, Ge and their compounds, and 44 (54%) too low for metals' oxides. It orders only 24 of 35 clear pairs of films rightly, and wrongly makes nitride faster than silica in dilute HF, and Ge slower than Si in H₂O₂.", "The etchant's parts start together, and the cost of bringing them together from a dilute bath is left out.", {"for": ["Ti(OH)₃–NH₂", "Zr(OH)₃–NH₂", "Hf(OH)₃–NH₂"], "about": "A metal starts with at most four neighbours here, fewer than it has in many solids, and so may react far more easily than its film. Its levels include its uptake of water, which is taken to be fast, so they aren't like for like with a nonmetal's. It can take up only the case's own few waters, which it shares with any second metal, so it may still have too few."}], "members": [{"member": "Si(OH)₃–NH₂", "ωB97M-V": 17.3, "PBE0-D3(BJ)": 24.5, "r²SCAN-D4": 23.2, "LC-ωPBE-D3(BJ)": 21.4, "CCSD(T)": 14.3, "ωB97M-V in C-PCM": 15.6}, {"member": "Ge(OH)₃–NH₂", "ωB97M-V": -8.0, "PBE0-D3(BJ)": -2.7, "r²SCAN-D4": -5.8, "LC-ωPBE-D3(BJ)": -2.8, "ωB97M-V in C-PCM": -12.4}, {"member": "Ti(OH)₃–NH₂", "ωB97M-V": -13.4, "PBE0-D3(BJ)": -1.4, "r²SCAN-D4": -7.9, "LC-ωPBE-D3(BJ)": -6.0, "ωB97M-V in C-PCM": -28.0}, {"member": "Zr(OH)₃–NH₂", "ωB97M-V": -94.7, "PBE0-D3(BJ)": -68.4, "r²SCAN-D4": -81.1, "LC-ωPBE-D3(BJ)": -86.8, "ωB97M-V in C-PCM": -135.2}, {"member": "Hf(OH)₃–NH₂", "ωB97M-V": -98.1, "PBE0-D3(BJ)": -87.7, "r²SCAN-D4": -93.6, "LC-ωPBE-D3(BJ)": -98.7, "ωB97M-V in C-PCM": -119.9}], "agreement": {"margin": 4.0, "all methods": {"on_each_member's_sign": {"agree": 3, "disagree": 0, "too_close_to_tell": 2}, "on_each_pair's_order": {"agree": 8, "disagree": 1, "too_close_to_tell": 1}}, "PBE0-D3(BJ) against ωB97M-V": {"on_each_member's_sign": {"agree": 3, "disagree": 0, "too_close_to_tell": 2}, "on_each_pair's_order": {"agree": 8, "disagree": 0, "too_close_to_tell": 2}, "mean_difference": 12.2, "mean_absolute_difference_as_percent_of_the_mean_size": 26.4, "mean_absolute_difference_in_changes_between_members_as_percent_of_their_mean_size": 14.7}, "r²SCAN-D4 against ωB97M-V": {"on_each_member's_sign": {"agree": 5, "disagree": 0}, "on_each_pair's_order": {"agree": 8, "disagree": 0, "too_close_to_tell": 2}, "mean_difference": 6.34, "mean_absolute_difference_as_percent_of_the_mean_size": 13.7, "mean_absolute_difference_in_changes_between_members_as_percent_of_their_mean_size": 7.6}, "LC-ωPBE-D3(BJ) against ωB97M-V": {"on_each_member's_sign": {"agree": 4, "disagree": 0, "too_close_to_tell": 1}, "on_each_pair's_order": {"agree": 8, "disagree": 0, "too_close_to_tell": 2}, "mean_difference": 4.8, "mean_absolute_difference_as_percent_of_the_mean_size": 10.9, "mean_absolute_difference_in_changes_between_members_as_percent_of_their_mean_size": 6.4}, "ωB97M-V in C-PCM against ωB97M-V": {"on_each_member's_sign": {"agree": 5, "disagree": 0}, "on_each_pair's_order": {"agree": 9, "disagree": 0, "too_close_to_tell": 1}, "mean_difference": -16.6, "mean_absolute_difference_as_percent_of_the_mean_size": 35.9, "mean_absolute_difference_in_changes_between_members_as_percent_of_their_mean_size": 29.9}}}, {"quantity": "the free energy of the whole reaction with the neutral reagent, between separate molecules with no explicit water at 25 °C, in kJ/mol", "methods_and_checks": ["Each cluster is a free molecule, whose name gives the bond that breaks after a dash, or as atoms 1 and 2 of its SMILES, and one step's rate isn't a film's etch rate. The functionals' values are def2-TZVPD single points by PySCF 2.15.1, in SMD water unless another continuum is named, on B3LYP-D4's structures, which a learned potential proposed, and with B3LYP-D4's vibrations. Any CCSD(T) is Psi4 1.11's DLPNO, with MP2's correction to the basis limit and ωB97M-V's solvation. The separate reactants are the cluster alone, and the etchant with its waters, each at 1 mol/L but for water, which is pure.", "Against eight measured equilibria, ωB97M-V's net reactions are 28 kJ/mol (109%) too favourable for the four in which HF replaces a borate's OH, and 6 (47%) off on average for the rest."], "members": [{"member": "Si(OH)₃–NH₂", "ωB97M-V": -34.6, "PBE0-D3(BJ)": -37.6, "r²SCAN-D4": -37.9, "LC-ωPBE-D3(BJ)": -33.1, "CCSD(T)": -34.6, "ωB97M-V in C-PCM": -34.8}, {"member": "Ge(OH)₃–NH₂", "ωB97M-V": -48.6, "PBE0-D3(BJ)": -52.4, "r²SCAN-D4": -53.7, "LC-ωPBE-D3(BJ)": -45.0, "CCSD(T)": -46.3, "ωB97M-V in C-PCM": -48.3}, {"member": "Ti(OH)₃–NH₂", "note": "The form of [NH2][Ti]([OH])([OH])[OH] that is used has NH₃(Ti) and O(Ti) in place of the named form's NH₂(Ti) and OH(Ti), since none was found that is clearly lower by ωB97M-V.", "ωB97M-V": -49.4, "PBE0-D3(BJ)": -52.9, "r²SCAN-D4": -55.4, "LC-ωPBE-D3(BJ)": -41.7, "CCSD(T)": -21.1, "ωB97M-V in C-PCM": -55.8}, {"member": "Zr(OH)₃–NH₂", "note": "The form of [NH2][Zr]([OH])([OH])[OH] that is used has NH₃(Zr) and O(Zr) in place of the named form's NH₂(Zr) and OH(Zr), since none was found that is clearly lower by ωB97M-V.", "ωB97M-V": -107.2, "PBE0-D3(BJ)": -105.8, "r²SCAN-D4": -105.4, "LC-ωPBE-D3(BJ)": -103.6, "CCSD(T)": -89.4, "ωB97M-V in C-PCM": -119.5}, {"member": "Hf(OH)₃–NH₂", "ωB97M-V": -112.6, "PBE0-D3(BJ)": -114.6, "r²SCAN-D4": -116.5, "LC-ωPBE-D3(BJ)": -112.1, "CCSD(T)": -113.3, "ωB97M-V in C-PCM": -110.7}], "agreement": {"margin": 4.0, "all methods": {"on_each_member's_sign": {"agree": 5, "disagree": 0}, "on_each_pair's_order": {"agree": 7, "disagree": 3}}, "PBE0-D3(BJ) against ωB97M-V": {"on_each_member's_sign": {"agree": 5, "disagree": 0}, "on_each_pair's_order": {"agree": 9, "disagree": 0, "too_close_to_tell": 1}, "mean_difference": -2.18, "mean_absolute_difference_as_percent_of_the_mean_size": 3.9, "mean_absolute_difference_in_changes_between_members_as_percent_of_their_mean_size": 5.5}, "r²SCAN-D4 against ωB97M-V": {"on_each_member's_sign": {"agree": 5, "disagree": 0}, "on_each_pair's_order": {"agree": 9, "disagree": 0, "too_close_to_tell": 1}, "mean_difference": -3.3, "mean_absolute_difference_as_percent_of_the_mean_size": 5.7, "mean_absolute_difference_in_changes_between_members_as_percent_of_their_mean_size": 8.1}, "LC-ωPBE-D3(BJ) against ωB97M-V": {"on_each_member's_sign": {"agree": 5, "disagree": 0}, "on_each_pair's_order": {"agree": 9, "disagree": 0, "too_close_to_tell": 1}, "mean_difference": 3.38, "mean_absolute_difference_as_percent_of_the_mean_size": 4.8, "mean_absolute_difference_in_changes_between_members_as_percent_of_their_mean_size": 7.7}, "CCSD(T) against ωB97M-V": {"on_each_member's_sign": {"agree": 5, "disagree": 0}, "on_each_pair's_order": {"agree": 8, "disagree": 1, "too_close_to_tell": 1}, "mean_difference": 9.54, "mean_absolute_difference_as_percent_of_the_mean_size": 13.9, "mean_absolute_difference_in_changes_between_members_as_percent_of_their_mean_size": 35.3}, "ωB97M-V in C-PCM against ωB97M-V": {"on_each_member's_sign": {"agree": 5, "disagree": 0}, "on_each_pair's_order": {"agree": 8, "disagree": 1, "too_close_to_tell": 1}, "mean_difference": -3.34, "mean_absolute_difference_as_percent_of_the_mean_size": 6.0, "mean_absolute_difference_in_changes_between_members_as_percent_of_their_mean_size": 16.4}}}]}